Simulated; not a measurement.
{"formula": "Ag3BrF5", "space_group": "C2/m", "property": "relaxed structure and formation energy", "method": {"name": "r²SCAN", "program": "dft", "known_error": "On oxides and halides in our tests, it missed measured formation enthalpies by 0.07 eV per atom and volumes by 1% on average. Its competing phases and elements may have used any of our builds. Put on one zero, their energies agreed within 0.13 meV per atom in nine of ten, but about one magnetic run in fifty ended in another state."}, "notes": ["A learned potential took the relaxation's first steps, and DFT finished it. No distortion of lower symmetry was looked for, except any that an order of spins or orbitals brings, so the crystal may be unstable against one.", "The hull is built from a list of measured and predicted phases of these elements, in the same method. Most of those were relaxed by a learned potential and then loosely by DFT, which in a few left the potential's cell as it was.", "In our tests the cohesive energies of 22 transition metals missed by 0.4 eV per atom on average, and a compound carries its elements' errors in proportion.", "The states at the Fermi level are averaged over about 0.1 eV.", "A label such as Ag1 counts that element's sites, in the structure's order.", "The formation energy is relative to fcc Ag, solid Br₂ and F₂ molecules.", "Our list of phases has no other structure of this formula, so none was compared.", "Without a U, r²SCAN can turn an insulating oxide or halide with moments into a metal.", "r²SCAN can give a metal moments that are too large, or that the real one lacks, and can choose the wrong order."], "values": {"formation_energy_eV_per_atom": -1.111, "energy_above_hull_meV_per_atom": 50, "cohesive_energy_eV_per_atom": 2.7, "band_gap_eV": 0.0, "states_at_fermi_level_per_eV_per_atom": 0.25, "unenhanced_sommerfeld_coefficient_mJ_per_K2_per_mol_of_atoms": 0.58, "density_g_per_cm3": 5.57, "volume_Å3_per_atom": 16.51, "magnetic_order": "antiferromagnetic", "kind_of_order_is_decided_in_this_method": true, "net_moment_μB_per_formula_unit": 0.0, "dimensions_of_bonding": 3, "is_polar": false, "nearest_neighbours_Å": {"Ag–F": 2.02, "Ag–Br": 2.5}, "neighbours": {"Ag1": "4 F (2 at 2.08 and 2 at 2.49 Å, the nearest two 180° apart) and 2 Br at 2.58 Å [AgF₄Br₂ octahedron, uneven bonds, angles 77 to 103°]", "Ag2": "4 F at 2.26 Å and 2 Br at 2.56 Å [AgF₄Br₂ octahedron, angles 78 to 102°]", "Ag3": "6 F (2 at 2.02 to 2.08 and 4 at 2.34 to 2.39 Å, the nearest two 180° apart) [AgF₆ octahedron, uneven bonds, angles 73 to 106°]", "Ag4": "4 F (2 at 2.07, 1 at 2.13 and 1 at 2.43 Å) and 1 Br at 2.50 Å [distorted AgF₄Br square pyramid]", "Br": "3 Ag (1 at 2.50, 1 at 2.56 and 1 at 2.58 Å)", "F1": "3 Ag (1 at 2.08 and 2 at 2.34 Å)", "F2": "3 Ag (1 at 2.02, 1 at 2.43 and 1 at 2.49 Å)", "F3": "2 Ag at 2.08 and 2.13 Å (127° apart)", "F4": "3 Ag (1 at 2.07, 1 at 2.26 and 1 at 2.39 Å)"}, "shortest_distances_of_other_pairs_Å": {"Ag–Ag": 3.48}, "lowest_mixture_of_other_formulas": [{"formula": "AgF2", "space_group": "Pbca", "share_of_atoms": 0.833, "formation_energy_eV_per_atom": -1.328, "structure_is_from": "the Materials Project"}, {"formula": "Ag3Br4", "space_group": "C2/m", "share_of_atoms": 0.13, "formation_energy_eV_per_atom": -0.418, "structure_is_by_analogy": true}, {"formula": "Br2", "share_of_atoms": 0.037}], "energy_above_that_mixture_meV_per_atom": 50}, "structure": {"cell": {"a": 10.504, "b": 6.968, "c": 8.716, "beta": 111.25}, "sites": [["Ag", "2a", 0, 0, 0], ["Ag", "2c", 0, 0, 0.5], ["Ag", "4i", 0.3253, 0, 0.8371], ["Ag", "4i", 0.3748, 0, 0.3032], ["Br", "4i", 0.1399, 0, 0.3124], ["F", "4g", 0, 0.2981, 0], ["F", "4i", 0.2401, 0, 0.0103], ["F", "4i", 0.4127, 0, 0.6583], ["F", "8j", 0.1378, 0.2036, 0.6892]], "relaxed_in": "r²SCAN", "before_relaxation": {"source": "a calculated one from the Alexandria database", "space_group": "C2/m", "cell": {"a": 10.66, "b": 7.194, "c": 8.978, "beta": 112.74}, "sites": [["Ag", "2a", 0, 0, 0], ["Ag", "2c", 0, 0, 0.5], ["Ag", "4i", 0.3265, 0, 0.8402], ["Ag", "4i", 0.371, 0, 0.3062], ["Br", "4i", 0.1346, 0, 0.3074], ["F", "4g", 0, 0.2908, 0], ["F", "4i", 0.2408, 0, 0.011], ["F", "4i", 0.4207, 0, 0.6727], ["F", "8j", 0.1378, 0.2061, 0.6782]]}}, "notes_on_the_results": {"notes": ["Through their 2 Br and 4 F, Ag1 and Ag2 each share edges with 2 Ag, and corners with 8 Ag (Ag–F/Br–Ag 116 to 145°). Through its 6 F, Ag3 shares edges with 2 Ag, and corners with 7 Ag (Ag–F–Ag 123 to 134°). Through its 1 Br and 4 F, Ag4 shares an edge with 1 Ag, and corners with 7 Ag (Ag–F/Br–Ag 123 to 145°).", "It has no gap, as the valence and conduction bands overlap, by at least 0.44 eV."]}, "run_times": {"relaxation_and_ground_state": ["The learned potential PET-MAD, first guess at the structure, which DFT may not use (18 atoms): 12 s on 4 vCPUs (AMD EPYC).", "r²SCAN single point, 2 runs (18 atoms): 30 s (96 k-points, light settings) and 61 s (45 k-points, spin-polarised) on 4 vCPUs (Intel Xeon).", "r²SCAN single point, 16 runs (spin-polarised): from 6 s (18 atoms, 96 k-points, light settings) to 87 s (36 atoms, 48 k-points, light settings) on 16 vCPUs, summing to 9.3 min.", "r²SCAN relaxation, 3 runs (spin-polarised): from 18 s (18 atoms, 144 k-points, 5 steps) to 78 s (36 atoms, 72 k-points, 8 steps) on 16 vCPUs, summing to 2.0 min.", "r²SCAN single point with band energies, 2 runs (36 atoms, 160 k-points, spin-polarised): 1.8 min (bands at 33 k-points) and 5.2 min (bands at 144 k-points) on 16 vCPUs (Intel Xeon).", "Together these used 5.0 vCPU-hours."]}}